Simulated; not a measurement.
{"formula": "KTl2InCl6", "space_group": "R-3", "property": "Bader charges", "method": {"name": "r²SCAN+rVV10, with Bader's analysis of the density", "program": "our DFT code", "known_error": "In our tests on over 100 crystals, our DFT code's and VASP's mean charges of an element differed by 0.01 e in the median, and by about 0.3 e at most, in perchlorates, where our DFT code's match a calculation with all the electrons."}, "notes": ["A Bader charge is not an oxidation state: in a salt it's usually smaller, and in an alloy it also counts how the atoms share the space.", "Our own script averages the atoms' charges, and gives any maximum of the density on a bond between two like atoms of a non-metal or metalloid to those atoms.", "The values leave out spin–orbit coupling.", "The remaining notes are on the crystal's structure and ground state.", "Without spin–orbit coupling, the gap in r²SCAN+rVV10 of a halide of Tl or Pb is typically about 10% too narrow."], "structure": {"cell": {"a": 7.842, "c": 16.782}, "sites": [["K", "3a", 0, 0, 0], ["Tl", "6c", 0, 0, 0.2615], ["In", "3b", 0, 0, 0.5], ["Cl", "18f", 0.048, 0.2824, 0.5872]], "relaxed_in": "r²SCAN+rVV10", "starting_structure": "a calculated one from the Alexandria database"}, "values": {"mean_charges_e": {"K": 0.86, "Tl": 0.77, "In": 1.76, "Cl": -0.69}, "mean_basin_volumes_Å3": {"K": 20.7, "Tl": 34.5, "In": 13.3, "Cl": 32.4}}, "ground_state": {"method": "r²SCAN+rVV10", "program": "our DFT code", "energy_above_hull_meV_per_atom": 30, "magnetic_order": "none"}, "notes_on_the_results": {"notes": ["The remaining notes are on the crystal's structure and ground state.", "The crystal's relaxation began in space group R3 with 10 atoms in the primitive cell, and ended within 0.03 Å of the higher symmetry of space group R-3."]}, "run_times": {"this_property": ["Our DFT code, r²SCAN+rVV10 single point with Bader charges (10 atoms, 162 k-points): 63 s on 4 vCPUs (Intel Xeon)."]}}